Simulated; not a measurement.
{"formula": "Cu2MgSiS4", "space_group": "I-42m", "property": "self-trapping of a carrier as a small polaron", "of": {"carrier": "electron"}, "method": {"name": "r²SCAN supercell at one k-point, searched from several distortions in PBEsol, with the carrier's self-interaction avoided by taking its energy from an orbital of the distorted, neutral cell and its forces from a run with a twentieth of it, and corrected for the cell's size", "program": "VASP 6.6.1, with our DFT code for the permittivities, and pydefect 0.10.1 for the correction", "known_error": "In 34 cases in oxides and halides, of which only three were free holes, it agreed with measurement on whether a carrier traps itself."}, "notes": ["A starting distortion around a single atom was calculated for Si and Cu, and for no other element.", "The remaining notes are on the crystal's structure and ground state.", "r²SCAN puts Cu's and Ag's filled d levels too high, so such a compound's gap is typically 0.6 to 1.1 eV too narrow, and can close."], "values": {"trapping_energy_eV": 0.0}, "structure": {"cell": {"a": 5.391, "c": 10.228}, "sites": [["Cu", "4d", 0, 0.5, 0.25], ["Mg", "2a", 0, 0, 0], ["Si", "2b", 0, 0, 0.5], ["S", "8i", 0.2249, 0.2249, 0.3742]], "relaxed_in": "r²SCAN", "starting_structure": "a calculated one from the Open Quantum Materials Database"}, "ground_state": {"method": "r²SCAN", "program": "our DFT code", "energy_above_hull_meV_per_atom": 3, "magnetic_order": "none"}, "notes_on_the_results": {"notes": ["The supercell has 48 atoms, and its images lie 9.9 Å apart. In that cell, at one mean-value k-point, away from Γ, VASP relaxed two starting distortions with PBEsol, and then with r²SCAN the lowest that stayed localised and the likeliest that didn't. In r²SCAN, at that k-point, the undistorted cell's lowest empty orbital is 34% on S, 29% on Si, 26% on Cu and 11% on Mg, counting only what lies within spheres about the atoms, which would miss much of it if it is s-like.", "No self-trapped electron was found. Held on and around one Si (one with 4 S neighbours), it costs 0.28 eV more than a free electron at the conduction-band bottom, and is on the verge of spreading out. So the trapping energy is given as 0. A large polaron, wider than the cell, isn't ruled out."]}, "run_times": {"this_property": ["Our DFT code, r²SCAN single point (8 atoms, 75 k-points): 7 s on 4 vCPUs (Intel Xeon).", "Our DFT code, r²SCAN DFPT Γ-point phonons, permittivity and Born charges with their ground state (8 atoms, 5×5×5 k-mesh, further k-points of its own for the field's response): 21 s on 16 vCPUs (AMD EPYC).", "pydefect, finite-size charge corrections, 2 runs: 2 to 4 s each on 4 vCPUs (AMD EPYC)."]}}